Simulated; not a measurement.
{"formula": "Na2Tl3RuO6", "space_group": "C2/m", "property": "magnetic ground state among collinear orders", "method": {"name": "r²SCAN", "program": "dft", "known_error": "On oxides and halides that come out as metals without a U in our tests, it told rightly whether a magnet has a net moment or is an antiferromagnet in 25 of 44, and gave moments to 32 of 38 that have no magnetic order. Its competing phases and elements may have used any of our builds. Put on one zero, their energies agreed within 0.13 meV per atom in nine of ten, but about one magnetic run in fifty ended in another state."}, "notes": ["The moments are spins alone, and a site's is that within a sphere whose radius is about 0.4 of its atom's shortest bond. That holds only a third to three quarters of a 4d or 5d ion's spin.", "A label such as Tl1 counts that element's sites, in the structure's order.", "The values with spin–orbit coupling rest on a further run, with no atom moved and the spins started along c. All the others leave it out.", "The polarisation is averaged over about 0.1 eV.", "Without a U, r²SCAN can turn an insulating oxide or halide with moments into a metal.", "The magnetic orders were compared without spin–orbit coupling, which is strong on Ru, and can change which is lowest.", "r²SCAN can give a metal moments that are too large, or that the real one lacks, and can choose the wrong order."], "caution": "Some of these results are doubtful; see the notes after them.", "values": {"magnetic_order": "ferromagnetic", "kind_of_order_is_decided_in_this_method": true, "net_moment_μB_per_formula_unit": 1.25, "magnetisation_T": 0.084, "site_moments_μB": {"Tl1": -0.04, "Ru": 0.96}, "spin_polarisation_at_fermi_level_percent": 47, "with_spin_orbit": {"sizes_of_spin_moments_μB": {"Ru": 0.88}, "net_spin_moment_μB_per_formula_unit": 1.06}, "without_it_on_the_same_k_points": {"sizes_of_spin_moments_μB": {"Ru": 0.89}, "net_spin_moment_μB_per_formula_unit": 1.06}, "list_of_orders": [{"order": "parallel spins", "energy_meV_per_magnetic_atom": 0}, {"order": "spins opposed in none of the Ru–Ru pairs at 5.79 Å, none at 5.98 Å and half at 6.02 Å", "energy_meV_per_magnetic_atom": 20}, {"order": "spins opposed in none of the Ru–Ru pairs at 5.79 Å, none at 5.98 Å and all at 6.02 Å", "energy_meV_per_magnetic_atom": 26}, {"order": "spins opposed in all of the Ru–Ru pairs at 5.79 Å, none at 5.98 Å and half at 6.02 Å", "energy_meV_per_magnetic_atom": 36}]}, "structure": {"cell": {"a": 5.791, "b": 10.554, "c": 5.976, "beta": 108.79}, "sites": [["Na", "4g", 0, 0.166, 0], ["Tl", "2c", 0, 0, 0.5], ["Tl", "4h", 0, 0.3313, 0.5], ["Ru", "2b", 0, 0.5, 0], ["O", "4i", 0.3033, 0, 0.2174], ["O", "8j", 0.2111, 0.3732, 0.1964]], "relaxed_in": "r²SCAN", "starting_structure": "a calculated one from the Alexandria database"}, "ground_state": {"method": "r²SCAN", "program": "dft", "energy_above_hull_meV_per_atom": 85}, "notes_on_the_results": {"notes": ["By their coarse meshes of k-points, the list's energies can be several meV off.", "This is the lowest state found from eight collinear starts. The list's distances and energies, per Ru, are from rougher runs with fewer k-points, on the structure relaxed from parallel spins. With the two compared states relaxed and with the full k-points, the best other state of short period (spins opposed in none of the pairs at 5.79 Å, none at 5.98 Å and all at 6.02 Å) lies 27 meV per Ru higher. An order that turns over less often, as with two layers up and two down, or unevenly, as with one spin in four, lies closer to parallel spins, at +17.0 meV per Ru with the full k-points, but isn't counted as the best other state. The list leaves out further states, from +73 up."]}}